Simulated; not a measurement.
{"formula": "Ru2Zn2P", "space_group": "P4/mbm", "property": "relaxed structure and formation energy", "method": {"name": "r²SCAN", "program": "dft", "known_error": "On compounds other than oxides and halides in our tests, it missed measured formation enthalpies by 0.06 eV per atom and volumes by 1.6% on average. Its competing phases and elements may have used any of our builds. Put on one zero, their energies agreed within 0.13 meV per atom in nine of ten, but about one magnetic run in fifty ended in another state."}, "notes": ["A learned potential took the relaxation's first steps, and DFT finished it. No distortion of lower symmetry was looked for, except any that an order of spins or orbitals brings, so the crystal may be unstable against one.", "The hull is built from a list of measured and predicted phases of these elements, in the same method. Most of those were relaxed by a learned potential and then loosely by DFT, which in a few left the potential's cell as it was.", "In our tests the cohesive energies of 22 transition metals missed by 0.4 eV per atom on average, and a compound carries its elements' errors in proportion.", "The states at the Fermi level are averaged over about 0.1 eV.", "The formation energy is relative to hcp Ru, hcp Zn and black P (measured enthalpies usually start from red P or else from white P, which lies higher).", "Our list of phases has no other structure of this formula, so none was compared."], "values": {"formation_energy_eV_per_atom": -0.312, "energy_above_hull_meV_per_atom": 63, "cohesive_energy_eV_per_atom": 4.1, "band_gap_eV": 0.0, "states_at_fermi_level_per_eV_per_atom": 0.32, "unenhanced_sommerfeld_coefficient_mJ_per_K2_per_mol_of_atoms": 0.76, "density_g_per_cm3": 8.39, "volume_Å3_per_atom": 14.4, "magnetic_order": "none", "dimensions_of_bonding": 3, "is_polar": false, "nearest_neighbours_Å": {"Ru–P": 2.24, "Zn–Zn": 2.53}, "neighbours": {"Ru": "2 P at 2.24 Å (140° apart), 6 Zn (2 at 2.59 and 4 at 2.74 Å) and 5 Ru (1 at 2.67 and 4 at 3.17 Å)", "Zn": "5 Zn (1 at 2.53 and 4 at 3.20 Å), 6 Ru (2 at 2.59 and 4 at 2.74 Å) and 4 P at 3.04 Å", "P": "4 Ru at 2.24 Å and 8 Zn at 3.04 Å"}, "lowest_mixture_of_other_formulas": [{"formula": "Ru2ZnP", "space_group": "Cmcm", "share_of_atoms": 0.64, "formation_energy_eV_per_atom": -0.436, "structure_is_by_analogy": true}, {"formula": "RuZn6", "space_group": "Fm-3m", "share_of_atoms": 0.28, "formation_energy_eV_per_atom": -0.162, "structure_is_from": "OQMD"}, {"formula": "RuP", "space_group": "Pnma", "share_of_atoms": 0.08, "formation_energy_eV_per_atom": -0.631, "structure_is_from": "the Materials Project"}], "energy_above_that_mixture_meV_per_atom": 63}, "structure": {"cell": {"a": 5.951, "c": 4.067}, "sites": [["Ru", "4g", 0.1585, 0.6585, 0], ["Zn", "4h", 0.3498, 0.8498, 0.5], ["P", "2a", 0, 0, 0]], "relaxed_in": "r²SCAN", "before_relaxation": {"source": "a calculated one from the Alexandria database", "space_group": "P4/mbm", "cell": {"a": 5.996, "c": 4.127}, "sites": [["Ru", "4g", 0.1583, 0.6583, 0], ["Zn", "4h", 0.3488, 0.8488, 0.5], ["P", "2a", 0, 0, 0]]}}, "notes_on_the_results": {"notes": ["Through its 4 P, Zn shares edges with 8 Zn, and corners with 12 Zn (Zn–P–Zn 117 to 180°). That count leaves out Ru.", "No lower state came from starting with parallel spins."]}, "run_times": {"relaxation_and_ground_state": ["The learned potential PET-MAD, first guess at the structure, which DFT may not use (10 atoms): 19 s on 4 vCPUs (AMD EPYC).", "r²SCAN single point, 5 runs (10 atoms): from 10 s (216 k-points, light settings) to 16 s (216 k-points, spin-polarised, light settings) on 4 vCPUs (AMD EPYC), summing to 64 s.", "r²SCAN relaxation (10 atoms, 250 k-points, 5 steps): 13 s on 4 vCPUs (AMD EPYC).", "r²SCAN relaxation (10 atoms, 588 k-points, 5 steps): 8 s on 16 vCPUs (AMD EPYC).", "r²SCAN single point with band energies (10 atoms, 300 k-points, bands at 163 k-points): 7 s on 16 vCPUs (AMD EPYC).", "Together these used 10 vCPU-minutes."]}}